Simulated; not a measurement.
{"formula": "Mg3HgSe4", "space_group": "Pmn2_1", "property": "point defect", "of": {"defect": "F on Se's site", "site": ["Se", "4b", 0.2425, 0.3378, 0.8718]}, "method": {"name": "r²SCAN+rVV10 supercell at one k-point, searched from several starting structures in PBEsol, corrected for its size, and set against HSE06's band edges", "program": "VASP 6.6.1, with our DFT code for the band edges and the permittivity, and pydefect 0.10.1 for the correction", "known_error": "Twenty donors' levels were 0.15 eV from measured ones on average, but the seven deeper than 0.1 eV were 0.4 off and the worst 1.4; formation energies were 0.5 eV off for Schottky and Frenkel pairs, nearly all in halides, and a like calculation of neutral oxygen vacancies was 0.8 eV off."}, "notes": ["Charges from +1 to −1 were calculated, in a supercell of 48 atoms whose images lie 10.1 Å apart. There, at one mean-value k-point, away from Γ, VASP relaxed 14 defect structures with PBEsol, and then, with r²SCAN+rVV10, the best at each charge that the defect held. A relaxation stops, often at its first step in the second functional, once it is predicted to gain under 4 meV more in the first or 8 meV in the second, and that gain is counted. One that runs out of steps may have up to 50 meV left. The size correction (after Kumagai and Oba) uses a static permittivity of 8.5 to 9.2 by axis. Of three sites it is on the one that is lowest at a charge of +1, by 0.01 and 0.02 eV in PBEsol. Its other charges were started only there, and on another site its levels may differ.", "F₂ is taken as no richer than at 1000 K and 1 bar, and all else is at 0 K.", "The remaining notes are on the crystal's structure and ground state.", "The gap in r²SCAN+rVV10 is typically 20 to 30% too narrow, by our tests."], "caution": "Some of these results are doubtful; see the notes after them.", "structure": {"cell": {"a": 8.466, "b": 7.33, "c": 6.896}, "sites": [["Mg", "2a", 0, 0.1674, 0], ["Mg", "4b", 0.2496, 0.3337, 0.4996], ["Hg", "2a", 0, 0.833, 0.5028], ["Se", "2a", 0, 0.1767, 0.372], ["Se", "2a", 0, 0.8342, 0.8905], ["Se", "4b", 0.2425, 0.3378, 0.8718]], "relaxed_in": "r²SCAN+rVV10", "starting_structure": "a calculated one from the Alexandria database"}, "values": {"host_band_gap_eV": 2.57, "stable_charges": [1, -1], "further_charges_may_be_stable": true, "transition_levels": [{"charges": "+1/-1", "above_valence_band_eV": 1.8, "below_conduction_band_eV": 0.77}], "formation_energy_with_fermi_level_at_valence_band_top_eV": {"+1": 0.15, "-1": 3.74}, "formation_energy_with_fermi_level_in_mid_gap_eV": 1.44, "growth_for_these_energies": {"favours_the_defect": "most", "chemical_potentials_from_elements_at_0_K_eV": {"F": -4.59, "Se": -0.51}, "in_equilibrium_with": ["the phases into which the crystal would decompose, in its place", "elemental Hg", "solid HgSe from the Materials Project", "solid MgSe from the Materials Project", "solid MgF₂ from the Materials Project"]}}, "ground_state": {"method": "r²SCAN+rVV10", "program": "our DFT code", "energy_above_hull_meV_per_atom": 30, "magnetic_order": "none"}, "notes_on_the_results": {"notes": ["Aligned by the mean electrostatic potential, HSE06's valence-band top lies 0.31 eV below r²SCAN+rVV10's, and its conduction-band bottom 0.17 eV above r²SCAN+rVV10's, whose gap is 2.09 eV with the supercell's settings. These values leave out spin–orbit coupling, which narrows the ground state's gap by 0.10 eV. Unless it is said below, a deep level stays put while those edges move, so its depth changes by that edge's shift.", "The level (+1/−1) takes more than one electron at once, but there the charge 0 lies 0.03 eV higher with its electron self-trapped (and its self-interaction taken out), so near that a negative U isn't shown.", "At a charge of +1, it has 2 Mg at 1.92 Å, where Se had 3 Mg at 2.56 Å and 1 Hg at 2.67 Å (of which 1 Mg is now 3.67 Å away and 1 Hg is now 3.85 Å away), and lies 0.8 Å off the site. At a charge of −1, it has 3 Mg at 2.04 to 2.14 Å, where Se had 3 Mg at 2.56 Å and 1 Hg at 2.67 Å (of which 1 Hg is now 2.98 Å away), and lies 1.2 Å off the site, and one Hg atom has moved 0.9 Å towards the defect's site.", "These energies put the crystal 30 meV per atom above its competing phases of other formulas, which is within the functional's error, so it is taken as level with them, which narrows the chemical potentials' range or fixes them.", "The following capture's numbers are only for information, and aren't settled, since one of its two states is never stable. At a charge of 0 the defect can capture a hole from the valence-band top, which frees 1.82 eV. The atoms then move, by 15.1 amu^½ Å in mass-weighted distance, and give 1.04 eV to phonons, so the emission peaks at 0.78 eV. Of that relaxation, 0.13 eV is the correction for the cell's size, mostly for the ions' polarisation beyond it. The motion and its forces are only those within the cell. By the forces that set off that motion, the phonons' mean energy is 16 meV, and so the Huang–Rhys factor is 65. That makes the band 0.30 eV wide at half its height in the cold, and 0.56 eV at 300 K. The two states' parabolas cross 0.15 eV up, which is the classical barrier to capture without light. Any error in HSE06's gap passes into these energies. This capture is at the level (+1/0), 1.82 eV above the valence-band top and 0.74 eV below the conduction-band bottom. That isn't among the levels above, since the state at a charge of 0 misses being stable by 0.03 eV where it comes nearest. In that state the electron traps itself. 39% of its orbital is on one Hg, with 42% in all on three Se nearby. The Hg's 3 bonds to Se, of 2.60 Å, lengthen by between 0.18 and 0.22 Å. The Hg moves 0.95 Å relative to those neighbours.", "With the Fermi level at the valence-band top, the formation energy is 1.98 eV at a charge of 0. By these runs that charge is never stable.", "Only the nearest neighbours are listed, so longer bonds may be left out. HSE06 often makes so wide a gap too narrow, by a few tenths of an eV or, in the widest, by over 2 eV, so levels may lie further from one edge or both than is given, and one just inside the true gap may be missed. The edges' error also passes into the formation energies of charged states, and of those with a shallow or localised carrier."]}, "run_times": {"this_property": ["Our DFT code, r²SCAN single point, 2 runs (16 atoms): 12 s (24 k-points) and 42 s (96 k-points) on 4 vCPUs (AMD EPYC).", "Our DFT code, r²SCAN single point with band energies (16 atoms, 24 k-points, bands at 54 k-points): 20 s on 16 vCPUs (AMD EPYC).", "Our DFT code, r²SCAN single point with band energies, 2 runs (16 atoms): 24 s (24 k-points, bands at 9 k-points) and 34 s (54 k-points, bands at 4 k-points) on 4 vCPUs (AMD EPYC).", "Our DFT code, HSE06 single point with band energies (16 atoms, 36 k-points, bands at 1 k-point): 3.1 min on 16 vCPUs (AMD EPYC).", "Our DFT code, r²SCAN DFPT Γ-point phonons, permittivity and Born charges with their ground state (16 atoms, 36 k-points, further k-points of its own for the field's response): 2.1 min on 16 vCPUs (AMD EPYC).", "pydefect, finite-size charge corrections, 18 runs: 2 to 4 s each on 4 vCPUs (AMD EPYC), summing to 47 s.", "Its runs, timed or not, include those on the perfect crystal, and any on an element, but not those behind its hull of competing phases."]}}